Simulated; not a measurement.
{"formula": "ZrNiPdAl", "space_group": "P6_3mc", "property": "Bader charges", "method": {"name": "r²SCAN, with Bader's analysis of the density", "program": "our DFT code", "known_error": "In our tests on over 100 crystals, our DFT code's and VASP's mean charges of an element differed by 0.01 e in the median, and by about 0.3 e at most, in perchlorates, where our DFT code's match a calculation with all the electrons."}, "notes": ["A Bader charge is not an oxidation state: in a salt it's usually smaller, and in an alloy it also counts how the atoms share the space.", "Our own script averages the atoms' charges, and gives any maximum of the density on a bond between two like atoms of a non-metal or metalloid to those atoms.", "Electrons between the atoms, as in an electride, count as an atom's unless the density has a maximum there."], "values": {"mean_charges_e": {"Zr": 1.71, "Ni": -1.41, "Pd": -1.85, "Al": 1.55}, "mean_basin_volumes_Å3": {"Zr": 13.8, "Ni": 18.1, "Pd": 22.8, "Al": 8.5}}, "structure": {"cell": {"a": 4.18, "c": 8.36}, "sites": [["Zr", "2b", "1/3", "2/3", 0], ["Ni", "2b", "1/3", "2/3", 0.3346], ["Pd", "2b", "1/3", "2/3", 0.6651], ["Al", "2a", 0, 0, 0.2639]], "relaxed_in": "r²SCAN", "starting_structure": "a calculated one from the Open Quantum Materials Database"}, "ground_state": {"method": "r²SCAN", "program": "our DFT code", "energy_above_hull_meV_per_atom": 26, "magnetic_order": "none"}, "run_times": {"this_property": ["Our DFT code, r²SCAN single point with Bader charges (8 atoms, 864 k-points): 56 s on 4 vCPUs (Intel Xeon)."]}}